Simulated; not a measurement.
{"formula": "Ba2Zn3In", "space_group": "Fmmm", "property": "electric field gradients and quadrupole couplings", "method": {"name": "r²SCAN", "program": "dft", "known_error": "In our tests on 74 crystals, 83 quadrupole couplings of various elements lay typically 10% from the measured ones, and within 25% four times in five, though small ones can be far off."}, "notes": ["The gradients are for atoms at rest. Vzz is the tensor's principal value of largest size. A coupling is the size of eQVzz/h, for the isotope's tabulated quadrupole moment Q (Stone, IAEA, INDC(NDS)-0833, 2021). A site's number counts its element's sites in the structure's order.", "Spin–orbit coupling is left out, which can move the gradients at and beside In. In our tests it moved some heavy elements' by next to nothing, and Bi's in Bi₂Se₃ by over half."], "caution": "Some of these results are doubtful; see the notes after them.", "structure": {"cell": {"a": 9.399, "b": 9.414, "c": 16.498}, "sites": [["Ba", "8f", 0.25, 0.25, 0.25], ["Ba", "8g", 0.2349, 0, 0], ["Zn", "8i", 0, 0, 0.1648], ["Zn", "16m", 0, 0.2486, 0.0809], ["In", "8i", 0, 0, 0.337]], "relaxed_in": "r²SCAN", "starting_structure": "a guess, made by putting other elements into a known structure and scaling its cell"}, "values": {"sites": {"Ba1": {"Vzz_1e21_V_per_m2": -4.96, "asymmetry": 0.43, "isotope": "137Ba", "quadrupole_coupling_size_MHz": 28.3, "highest_NQR_line_MHz": 14.6}, "Ba2": {"Vzz_1e21_V_per_m2": 7.42, "asymmetry": 0.54, "isotope": "137Ba", "quadrupole_coupling_size_MHz": 42.3, "highest_NQR_line_MHz": 22.2}, "Zn1": {"Vzz_1e21_V_per_m2": 8.95, "asymmetry": 0.16, "isotope": "67Zn", "quadrupole_coupling_size_MHz": 26.4, "highest_NQR_line_MHz": 7.88}, "Zn2": {"Vzz_1e21_V_per_m2": 7.84, "asymmetry": 0.25, "isotope": "67Zn", "quadrupole_coupling_size_MHz": 23.1, "highest_NQR_line_MHz": 6.86}, "In": {"Vzz_1e21_V_per_m2": 4.34, "asymmetry": 0.44, "Vzz_axis": "along a", "isotope": "115In", "quadrupole_coupling_size_MHz": 81.0, "highest_NQR_line_MHz": 13.3}}}, "ground_state": {"method": "r²SCAN", "program": "dft", "energy_above_hull_meV_per_atom": 72, "magnetic_order": "none"}, "notes_on_the_results": {"notes": ["By Löwdin's projections, In's p orbital along the axis of Vzz holds 0.95 electrons, and the two across it 1.00 each on average. These counts move charge from anions to cations, so they compare only between sites with like neighbours, and to about 0.03 electron. In our tests an imbalance of under 0.2 electron followed the gradient poorly.", "At Ba1, Ba2, Zn1 and Zn2, a coarser mesh of k-points may change the gradient by up to a quarter, or by 0.04 × 10²¹ V/m² where it is small.", "The remaining notes are on the crystal's structure and ground state.", "The crystal's relaxation moved far from the starting structure.", "Another structure of this formula, one from Alexandria in space group Cm, lies 9 meV per atom below the crystal."]}, "run_times": {"this_property": ["r²SCAN single point with electric field gradients, 2 runs (12 atoms): 17 s (512 k-points) and 20 s (243 k-points) on 16 vCPUs.", "r²SCAN single point (12 atoms, 243 k-points): 19 s on 16 vCPUs (Intel Xeon).", "Together these used 15 vCPU-minutes."]}}